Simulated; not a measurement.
{"series": "Permittivity and gap: perovskite BaZrO₃ with 1 M for Zr in 8 formula units, stress-free", "what_changes": "M", "about": "These values are gathered from the members' own records, and the series may have further members that aren't given here. A pair of members is compared in the methods that have both. The methods disagree on it if two put it in opposite orders, each by more than any stated margin, and it's otherwise too close to tell if one is within that margin. Signs are counted likewise. A percentage is null where the mean size is within the margin. Agreement between methods doesn't show that they're right.", "quantities": [{"quantity": "1000 over the mean static permittivity", "methods_and_checks": ["DFT in VASP at 0 K, in small ordered cells, from structures that the learned potential PET-MAD proposed. Each functional has its own relaxations. A ferroelectric cell's permittivity is that of one frozen domain. So a dopant or strain that makes it more polar can lower it here, and yet raise it at room temperature, by bringing the Curie point nearer. No such permittivity has a check against measurements. Of the checks against measurements that bear on such cells, r²SCAN+rVV10 passed 2 and missed 1, as the members' records say. It missed the check of changes with doping and alloying. A doped cell is one arrangement in one shape of cell, either of which can decide the sign of a change."], "members": [{"member": "C", "note": "By formal charges, its ions' shifts give a polarisation in µC/cm² of 25.6 in r²SCAN+rVV10, 26 in PBEsol and 25.9 in the LDA. Its own record lists a doubt.", "r²SCAN+rVV10": 17.5, "PBEsol": 24.0, "LDA": 27.1}, {"member": "Ce", "r²SCAN+rVV10": 20.9, "PBEsol": 17.5, "LDA": 19.5}, {"member": "Ge", "note": "Its own record lists a doubt.", "r²SCAN+rVV10": 20.7, "PBEsol": 18.4, "LDA": 21.4}, {"member": "Si", "note": "By formal charges, its ions' shifts give a polarisation in µC/cm² of 6.1 in r²SCAN+rVV10, 4.7 in PBEsol and 0.5 in the LDA. Its own record lists a doubt.", "r²SCAN+rVV10": 21.0, "PBEsol": 14.6, "LDA": 4.7}], "agreement": {"margin": 0.4, "all methods": {"on_each_member's_sign": {"agree": 4, "disagree": 0}, "on_each_pair's_order": {"agree": 0, "disagree": 3, "too_close_to_tell": 3}}, "PBEsol against r²SCAN+rVV10": {"on_each_member's_sign": {"agree": 4, "disagree": 0}, "on_each_pair's_order": {"agree": 0, "disagree": 3, "too_close_to_tell": 3}, "mean_difference": -1.4, "mean_absolute_difference_as_percent_of_the_mean_size": 23.2, "mean_absolute_difference_in_changes_between_members_as_percent_of_their_mean_size": 372.0}, "LDA against r²SCAN+rVV10": {"on_each_member's_sign": {"agree": 4, "disagree": 0}, "on_each_pair's_order": {"agree": 0, "disagree": 3, "too_close_to_tell": 3}, "mean_difference": -1.85, "mean_absolute_difference_as_percent_of_the_mean_size": 35.0, "mean_absolute_difference_in_changes_between_members_as_percent_of_their_mean_size": 745.8}}}, {"quantity": "the permittivity between fields of ±1 MV/cm along the most polarisable axis", "methods_and_checks": ["DFT in VASP at 0 K, in small ordered cells, from structures that the learned potential PET-MAD proposed. Each functional has its own relaxations. For such cells it has no check against measurements. A doped cell is one arrangement in one shape of cell, either of which can decide the sign of a change."], "members": [{"member": "C", "note": "Its own record lists a doubt.", "r²SCAN+rVV10": 45.4, "PBEsol": 44.0, "LDA": 38.3}, {"member": "Ce", "r²SCAN+rVV10": 47.6, "PBEsol": 56.9, "LDA": 50.8}, {"member": "Ge", "note": "Its own record lists a doubt.", "r²SCAN+rVV10": 47.2, "PBEsol": 53.6, "LDA": 46.5}, {"member": "Si", "note": "The field switches it in r²SCAN+rVV10 and PBEsol. Its own record lists a doubt.", "r²SCAN+rVV10": 95.4, "PBEsol": 93.2, "LDA": 78.1}], "agreement": {"margin": 2.3, "all methods": {"on_each_member's_sign": {"agree": 4, "disagree": 0}, "on_each_pair's_order": {"agree": 3, "disagree": 0, "too_close_to_tell": 3}}, "PBEsol against r²SCAN+rVV10": {"on_each_member's_sign": {"agree": 4, "disagree": 0}, "on_each_pair's_order": {"agree": 3, "disagree": 0, "too_close_to_tell": 3}, "mean_difference": 3.02, "mean_absolute_difference_as_percent_of_the_mean_size": 8.2, "mean_absolute_difference_in_changes_between_members_as_percent_of_their_mean_size": 28.1}, "LDA against r²SCAN+rVV10": {"on_each_member's_sign": {"agree": 4, "disagree": 0}, "on_each_pair's_order": {"agree": 3, "disagree": 0, "too_close_to_tell": 3}, "mean_difference": -5.48, "mean_absolute_difference_as_percent_of_the_mean_size": 12.0, "mean_absolute_difference_in_changes_between_members_as_percent_of_their_mean_size": 45.1}}}, {"quantity": "the gap, in eV", "methods_and_checks": ["DFT in VASP at 0 K, in small ordered cells, from structures that the learned potential PET-MAD proposed. Each functional has its own relaxations, but for the hybrids and any G₀W₀, which are on the r²SCAN+rVV10 structures. Of the checks against measurements that bear on such cells, HSE06 passed 1 and missed none, as the members' records say. A doped cell is one arrangement in one shape of cell, either of which can decide the sign of a change."], "members": [{"member": "C", "note": "Its own record lists a doubt.", "r²SCAN+rVV10": 3.9, "PBEsol": 3.4, "LDA": 3.43, "HSE06": 4.92, "dielectric-dependent hybrid": 5.36}, {"member": "Ce", "r²SCAN+rVV10": 2.78, "PBEsol": 2.53, "LDA": 2.55, "HSE06": 4.51, "dielectric-dependent hybrid": 4.71}, {"member": "Ge", "note": "Its own record lists a doubt.", "r²SCAN+rVV10": 3.81, "PBEsol": 3.31, "LDA": 3.34, "HSE06": 4.84, "dielectric-dependent hybrid": 5.16}, {"member": "Si", "note": "Its own record lists a doubt.", "r²SCAN+rVV10": 3.63, "PBEsol": 3.14, "LDA": 3.18, "HSE06": 4.66, "dielectric-dependent hybrid": 5.0}], "agreement": {"margin": 0.02, "all methods": {"on_each_member's_sign": {"agree": 4, "disagree": 0}, "on_each_pair's_order": {"agree": 6, "disagree": 0}}, "PBEsol against r²SCAN+rVV10": {"on_each_member's_sign": {"agree": 4, "disagree": 0}, "on_each_pair's_order": {"agree": 6, "disagree": 0}, "mean_difference": -0.435, "mean_absolute_difference_as_percent_of_the_mean_size": 12.3, "mean_absolute_difference_in_changes_between_members_as_percent_of_their_mean_size": 21.5}, "LDA against r²SCAN+rVV10": {"on_each_member's_sign": {"agree": 4, "disagree": 0}, "on_each_pair's_order": {"agree": 6, "disagree": 0}, "mean_difference": -0.405, "mean_absolute_difference_as_percent_of_the_mean_size": 11.5, "mean_absolute_difference_in_changes_between_members_as_percent_of_their_mean_size": 20.9}, "HSE06 against r²SCAN+rVV10": {"on_each_member's_sign": {"agree": 4, "disagree": 0}, "on_each_pair's_order": {"agree": 6, "disagree": 0}, "mean_difference": 1.2, "mean_absolute_difference_as_percent_of_the_mean_size": 34.1, "mean_absolute_difference_in_changes_between_members_as_percent_of_their_mean_size": 60.2}, "dielectric-dependent hybrid against r²SCAN+rVV10": {"on_each_member's_sign": {"agree": 4, "disagree": 0}, "on_each_pair's_order": {"agree": 6, "disagree": 0}, "mean_difference": 1.53, "mean_absolute_difference_as_percent_of_the_mean_size": 43.3, "mean_absolute_difference_in_changes_between_members_as_percent_of_their_mean_size": 51.7}}}]}